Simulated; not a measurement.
{"formula": "CaNi3(P2O7)2", "space_group": "P2_1/c", "property": "shifts of the vibrations at Γ with pressure", "method": {"name": "harmonic modes at Γ, from force constants by displacements in r²SCAN+U, in cells with 2% less and more volume, with the shape and atoms relaxed, in the same magnetic order", "program": "The DFT code, with our own scripts for the modes and their slopes", "known_error": "We haven't tested a magnet's slopes against measurement, but in 14 insulators without moments, half of 62 measured slopes, all under 10 cm⁻¹ per GPa, were met within 0.4."}, "notes": ["A Grüneisen parameter is −d ln ν/d ln V, and a slope is that times the frequency over the bulk modulus, both at zero pressure and 0 K.", "In our tests, two codes' Grüneisen parameters differed by up to 0.15 for lines above 170 cm⁻¹, and mostly by up to 0.4 for those from 90 to 150, and none under 90 was compared. For a line near 90 cm⁻¹ that pressure softens fast, they were −5.9 and −4.4.", "Polar modes are taken at their transverse frequencies.", "The cell's angles change too, so the axes' changes needn't add up to the volume's.", "The remaining notes are on the crystal's structure and ground state.", "In our tests on oxides of divalent Mn or Ni, the gap in r²SCAN with a U was mostly too narrow, by up to 1.8 eV.", "r²SCAN+U can choose the wrong magnetic order, or give one to a crystal that really has none."], "values": {"highest_mode_slope_cm-1_per_GPa": 5.6, "highest_mode_gruneisen_parameter": 0.5, "least_gruneisen_parameter_of_modes_from_50_cm-1": 0.23, "modes": [{"frequency_cm-1": 105, "symmetry": "Au", "allowed_in": "infrared", "gruneisen_parameter": 1.8, "slope_cm-1_per_GPa": 1.7, "kinetic_energy_and_motion": "Ca 44%, O 23%, Ni 18%"}, {"frequency_cm-1": 108, "symmetry": "Ag", "allowed_in": "Raman", "gruneisen_parameter": 0.4, "slope_cm-1_per_GPa": 0.4, "kinetic_energy_and_motion": "O 75%, P 15%"}, {"frequency_cm-1": 110, "symmetry": "Bu", "allowed_in": "infrared", "gruneisen_parameter": 2.3, "slope_cm-1_per_GPa": 2.4, "kinetic_energy_and_motion": "Ca 63%, O 23%"}, {"frequency_cm-1": 126, "symmetry": "Bu", "allowed_in": "infrared", "gruneisen_parameter": 2.4, "slope_cm-1_per_GPa": 2.8, "kinetic_energy_and_motion": "Ca 39%, Ni 38%, O 18%"}, {"frequency_cm-1": 131, "symmetry": "Au", "allowed_in": "infrared", "gruneisen_parameter": 1.4, "slope_cm-1_per_GPa": 1.6, "kinetic_energy_and_motion": "O 42%, Ni 38%"}, {"frequency_cm-1": 140, "symmetry": "Au", "allowed_in": "infrared", "gruneisen_parameter": 1.8, "slope_cm-1_per_GPa": 2.3, "kinetic_energy_and_motion": "Ni 48%, O 29%"}, {"frequency_cm-1": 143, "symmetry": "Bu", "allowed_in": "infrared", "gruneisen_parameter": 0.6, "slope_cm-1_per_GPa": 0.8, "kinetic_energy_and_motion": "O 40%, Ni 32%, Ca 21%"}, {"frequency_cm-1": 144, "symmetry": "Bg", "allowed_in": "Raman", "gruneisen_parameter": 1.1, "slope_cm-1_per_GPa": 1.4, "kinetic_energy_and_motion": "O 50%, Ni 29%, P 22%"}, {"frequency_cm-1": 145, "symmetry": "Au", "allowed_in": "infrared", "gruneisen_parameter": 3.0, "slope_cm-1_per_GPa": 4.0, "kinetic_energy_and_motion": "Ca 78%"}, {"frequency_cm-1": 146, "symmetry": "Bg", "allowed_in": "Raman", "gruneisen_parameter": 1.1, "slope_cm-1_per_GPa": 1.5, "kinetic_energy_and_motion": "O 57%, Ni 22%, P 21%"}, {"frequency_cm-1": 147, "symmetry": "Ag", "allowed_in": "Raman", "gruneisen_parameter": 1.5, "slope_cm-1_per_GPa": 2.0, "kinetic_energy_and_motion": "O 50%, Ni 35%"}, {"frequency_cm-1": 153, "symmetry": "Au", "allowed_in": "infrared", "gruneisen_parameter": 2.4, "slope_cm-1_per_GPa": 3.4, "kinetic_energy_and_motion": "Ca 43%, Ni 36%, O 17%"}, {"frequency_cm-1": 154, "symmetry": "Bu", "allowed_in": "infrared", "gruneisen_parameter": 0.9, "slope_cm-1_per_GPa": 1.3, "kinetic_energy_and_motion": "Ni 39%, O 29%, Ca 21%"}, {"frequency_cm-1": 161, "symmetry": "Ag", "allowed_in": "Raman", "gruneisen_parameter": 0.8, "slope_cm-1_per_GPa": 1.2, "kinetic_energy_and_motion": "O 63%, P 21%, Ni 17%"}, {"frequency_cm-1": 161, "symmetry": "Bu", "allowed_in": "infrared", "gruneisen_parameter": 2.2, "slope_cm-1_per_GPa": 3.2, "kinetic_energy_and_motion": "O 61%, Ca 18%, Ni 17%"}, {"frequency_cm-1": 165, "symmetry": "Bg", "allowed_in": "Raman", "gruneisen_parameter": 1.4, "slope_cm-1_per_GPa": 2.2, "kinetic_energy_and_motion": "O 59%, P 21%, Ni 20%"}, {"frequency_cm-1": 169, "symmetry": "Au", "allowed_in": "infrared", "gruneisen_parameter": 1.1, "slope_cm-1_per_GPa": 1.7, "kinetic_energy_and_motion": "O 56%, Ni 25%"}, {"frequency_cm-1": 170, "symmetry": "Bu", "allowed_in": "infrared", "gruneisen_parameter": 1.76, "slope_cm-1_per_GPa": 2.8, "kinetic_energy_and_motion": "Ni 42%, Ca 26%, O 23%"}, {"frequency_cm-1": 177, "symmetry": "Ag", "allowed_in": "Raman", "gruneisen_parameter": 0.88, "slope_cm-1_per_GPa": 1.4, "kinetic_energy_and_motion": "Ni 46%, O 35%, P 19%"}, {"frequency_cm-1": 178, "symmetry": "Bu", "allowed_in": "infrared", "gruneisen_parameter": 1.74, "slope_cm-1_per_GPa": 2.8, "kinetic_energy_and_motion": "O 56%, Ni 22%"}, {"frequency_cm-1": 182, "symmetry": "Bg", "allowed_in": "Raman", "gruneisen_parameter": 0.76, "slope_cm-1_per_GPa": 1.3, "kinetic_energy_and_motion": "O 60%, Ni 24%, P 16%"}, {"frequency_cm-1": 186, "symmetry": "Au", "allowed_in": "infrared", "gruneisen_parameter": 2.39, "slope_cm-1_per_GPa": 4.1, "kinetic_energy_and_motion": "O 45%, Ni 22%, Ca 18%"}, {"frequency_cm-1": 191, "symmetry": "Ag", "allowed_in": "Raman", "gruneisen_parameter": 1.18, "slope_cm-1_per_GPa": 2.1, "kinetic_energy_and_motion": "O 42%, Ni 34%, P 25%"}, {"frequency_cm-1": 193, "symmetry": "Bg", "allowed_in": "Raman", "gruneisen_parameter": 0.45, "slope_cm-1_per_GPa": 0.8, "kinetic_energy_and_motion": "O 65%, Ni 24%"}, {"frequency_cm-1": 196, "symmetry": "Bu", "allowed_in": "infrared", "gruneisen_parameter": 2.02, "slope_cm-1_per_GPa": 3.6, "kinetic_energy_and_motion": "Ca 34%, O 29%, Ni 29%"}, {"frequency_cm-1": 197, "symmetry": "Au", "allowed_in": "infrared", "gruneisen_parameter": 0.6, "slope_cm-1_per_GPa": 1.1, "kinetic_energy_and_motion": "Ni 43%, O 37%"}, {"frequency_cm-1": 201, "symmetry": "Ag", "allowed_in": "Raman", "gruneisen_parameter": 1.88, "slope_cm-1_per_GPa": 3.5, "kinetic_energy_and_motion": "O 62%, Ni 20%, P 18%; turns P₂O₇ groups"}, {"frequency_cm-1": 209, "symmetry": "Au", "allowed_in": "infrared", "gruneisen_parameter": 1.67, "slope_cm-1_per_GPa": 3.2, "kinetic_energy_and_motion": "Ni 42%, O 29%, Ca 17%"}, {"frequency_cm-1": 210, "symmetry": "Bg", "allowed_in": "Raman", "gruneisen_parameter": 1.46, "slope_cm-1_per_GPa": 2.8, "kinetic_energy_and_motion": "Ni 52%, O 41%"}, {"frequency_cm-1": 213, "symmetry": "Bu", "allowed_in": "infrared", "gruneisen_parameter": 2.48, "slope_cm-1_per_GPa": 4.9, "kinetic_energy_and_motion": "Ni 38%, O 30%, Ca 24%"}, {"frequency_cm-1": 220, "symmetry": "Au", "allowed_in": "infrared", "gruneisen_parameter": 1.94, "slope_cm-1_per_GPa": 3.9, "kinetic_energy_and_motion": "O 54%, Ca 25%"}, {"frequency_cm-1": 225, "symmetry": "Au", "allowed_in": "infrared", "gruneisen_parameter": 1.25, "slope_cm-1_per_GPa": 2.6, "kinetic_energy_and_motion": "Ni 59%, O 30%"}, {"frequency_cm-1": 226, "symmetry": "Ag", "allowed_in": "Raman", "gruneisen_parameter": 1.02, "slope_cm-1_per_GPa": 2.1, "kinetic_energy_and_motion": "O 58%, Ni 38%"}, {"frequency_cm-1": 228, "symmetry": "Bu", "allowed_in": "infrared", "gruneisen_parameter": 1.54, "slope_cm-1_per_GPa": 3.2, "kinetic_energy_and_motion": "O 42%, Ni 32%, P 17%"}, {"frequency_cm-1": 231, "symmetry": "Bg", "allowed_in": "Raman", "gruneisen_parameter": 1.17, "slope_cm-1_per_GPa": 2.5, "kinetic_energy_and_motion": "O 48%, Ni 46%"}, {"frequency_cm-1": 233, "symmetry": "Au", "allowed_in": "infrared", "gruneisen_parameter": 1.92, "slope_cm-1_per_GPa": 4.1, "kinetic_energy_and_motion": "O 39%, Ni 36%"}, {"frequency_cm-1": 233, "symmetry": "Ag", "allowed_in": "Raman", "gruneisen_parameter": 0.76, "slope_cm-1_per_GPa": 1.6, "kinetic_energy_and_motion": "O 79%, P 18%"}, {"frequency_cm-1": 249, "symmetry": "Bg", "allowed_in": "Raman", "gruneisen_parameter": 1.27, "slope_cm-1_per_GPa": 2.9, "kinetic_energy_and_motion": "O 77%, Ni 17%; bends P₂O₇ groups"}, {"frequency_cm-1": 250, "symmetry": "Bu", "allowed_in": "infrared", "gruneisen_parameter": 1.13, "slope_cm-1_per_GPa": 2.6, "kinetic_energy_and_motion": "Ni 50%, O 39%"}, {"frequency_cm-1": 251, "symmetry": "Ag", "allowed_in": "Raman", "gruneisen_parameter": 1.31, "slope_cm-1_per_GPa": 3.0, "kinetic_energy_and_motion": "O 67%, Ni 24%"}, {"frequency_cm-1": 254, "symmetry": "Bg", "allowed_in": "Raman", "gruneisen_parameter": 1.36, "slope_cm-1_per_GPa": 3.2, "kinetic_energy_and_motion": "O 69%, P 19%"}, {"frequency_cm-1": 255, "symmetry": "Au", "allowed_in": "infrared", "gruneisen_parameter": 0.59, "slope_cm-1_per_GPa": 1.4, "kinetic_energy_and_motion": "O 83%; bends P₂O₇ groups"}, {"frequency_cm-1": 258, "symmetry": "Bg", "allowed_in": "Raman", "gruneisen_parameter": 2.21, "slope_cm-1_per_GPa": 5.2, "kinetic_energy_and_motion": "O 58%, Ni 29%"}, {"frequency_cm-1": 260, "symmetry": "Bu", "allowed_in": "infrared", "gruneisen_parameter": 1.47, "slope_cm-1_per_GPa": 3.5, "kinetic_energy_and_motion": "O 61%, Ni 34%"}, {"frequency_cm-1": 260, "symmetry": "Au", "allowed_in": "infrared", "gruneisen_parameter": 1.47, "slope_cm-1_per_GPa": 3.5, "kinetic_energy_and_motion": "O 62%, Ni 29%"}, {"frequency_cm-1": 264, "symmetry": "Ag", "allowed_in": "Raman", "gruneisen_parameter": 1.39, "slope_cm-1_per_GPa": 3.4, "kinetic_energy_and_motion": "O 73%, P 18%"}, {"frequency_cm-1": 270, "symmetry": "Bu", "allowed_in": "infrared", "gruneisen_parameter": 1.63, "slope_cm-1_per_GPa": 4.1, "kinetic_energy_and_motion": "Ni 57%, O 32%; stretches Ni–O"}, {"frequency_cm-1": 271, "symmetry": "Au", "allowed_in": "infrared", "gruneisen_parameter": 1.16, "slope_cm-1_per_GPa": 2.9, "kinetic_energy_and_motion": "Ni 52%, O 40%"}, {"frequency_cm-1": 273, "symmetry": "Bg", "allowed_in": "Raman", "gruneisen_parameter": 1.01, "slope_cm-1_per_GPa": 2.5, "kinetic_energy_and_motion": "O 72%, P 22%; shifts P₂O₇ groups"}, {"frequency_cm-1": 274, "symmetry": "Ag", "allowed_in": "Raman", "gruneisen_parameter": 1.72, "slope_cm-1_per_GPa": 4.3, "kinetic_energy_and_motion": "O 47%, Ni 45%; stretches Ni–O"}, {"frequency_cm-1": 281, "symmetry": "Bu", "allowed_in": "infrared", "gruneisen_parameter": 0.95, "slope_cm-1_per_GPa": 2.5, "kinetic_energy_and_motion": "O 62%, Ni 32%"}, {"frequency_cm-1": 294, "symmetry": "Bg", "allowed_in": "Raman", "gruneisen_parameter": 1.6, "slope_cm-1_per_GPa": 4.3, "kinetic_energy_and_motion": "O 80%; bends P₂O₇ groups"}, {"frequency_cm-1": 295, "symmetry": "Au", "allowed_in": "infrared", "gruneisen_parameter": 1.62, "slope_cm-1_per_GPa": 4.4, "kinetic_energy_and_motion": "O 49%, Ni 40%; stretches Ni–O"}, {"frequency_cm-1": 295, "symmetry": "Bu", "allowed_in": "infrared", "gruneisen_parameter": 1.45, "slope_cm-1_per_GPa": 3.9, "kinetic_energy_and_motion": "O 67%, Ni 21%"}, {"frequency_cm-1": 307, "symmetry": "Ag", "allowed_in": "Raman", "gruneisen_parameter": 1.46, "slope_cm-1_per_GPa": 4.1, "kinetic_energy_and_motion": "O 78%; bends P₂O₇ groups"}, {"frequency_cm-1": 311, "symmetry": "Bu", "allowed_in": "infrared", "gruneisen_parameter": 1.82, "slope_cm-1_per_GPa": 5.2, "kinetic_energy_and_motion": "O 68%, Ni 18%; stretches Ni–O"}, {"frequency_cm-1": 316, "symmetry": "Au", "allowed_in": "infrared", "gruneisen_parameter": 1.85, "slope_cm-1_per_GPa": 5.4, "kinetic_energy_and_motion": "O 73%; bends P₂O₇ groups"}, {"frequency_cm-1": 372, "symmetry": "Au", "allowed_in": "infrared", "gruneisen_parameter": 0.74, "slope_cm-1_per_GPa": 2.5, "kinetic_energy_and_motion": "O 87%; bends P₂O₇ groups"}, {"frequency_cm-1": 378, "symmetry": "Ag", "allowed_in": "Raman", "gruneisen_parameter": 0.78, "slope_cm-1_per_GPa": 2.7, "kinetic_energy_and_motion": "O 94%; bends P₂O₇ groups"}, {"frequency_cm-1": 381, "symmetry": "Ag", "allowed_in": "Raman", "gruneisen_parameter": 0.88, "slope_cm-1_per_GPa": 3.1, "kinetic_energy_and_motion": "O 90%; bends P₂O₇ groups"}, {"frequency_cm-1": 384, "symmetry": "Bg", "allowed_in": "Raman", "gruneisen_parameter": 0.89, "slope_cm-1_per_GPa": 3.1, "kinetic_energy_and_motion": "O 87%; bends P₂O₇ groups"}, {"frequency_cm-1": 390, "symmetry": "Bu", "allowed_in": "infrared", "gruneisen_parameter": 0.72, "slope_cm-1_per_GPa": 2.6, "kinetic_energy_and_motion": "O 87%; bends P₂O₇ groups"}, {"frequency_cm-1": 391, "symmetry": "Ag", "allowed_in": "Raman", "gruneisen_parameter": 1.26, "slope_cm-1_per_GPa": 4.5, "kinetic_energy_and_motion": "O 96%; bends P₂O₇ groups"}, {"frequency_cm-1": 392, "symmetry": "Au", "allowed_in": "infrared", "gruneisen_parameter": 0.95, "slope_cm-1_per_GPa": 3.4, "kinetic_energy_and_motion": "O 85%; bends P₂O₇ groups"}, {"frequency_cm-1": 396, "symmetry": "Bg", "allowed_in": "Raman", "gruneisen_parameter": 0.76, "slope_cm-1_per_GPa": 2.8, "kinetic_energy_and_motion": "O 88%; bends P₂O₇ groups"}, {"frequency_cm-1": 405, "symmetry": "Bu", "allowed_in": "infrared", "gruneisen_parameter": 0.86, "slope_cm-1_per_GPa": 3.2, "kinetic_energy_and_motion": "O 82%; bends P₂O₇ groups"}, {"frequency_cm-1": 410, "symmetry": "Au", "allowed_in": "infrared", "gruneisen_parameter": 1.23, "slope_cm-1_per_GPa": 4.7, "kinetic_energy_and_motion": "O 90%; bends P₂O₇ groups"}, {"frequency_cm-1": 418, "symmetry": "Bg", "allowed_in": "Raman", "gruneisen_parameter": 0.95, "slope_cm-1_per_GPa": 3.6, "kinetic_energy_and_motion": "O 91%; bends P₂O₇ groups"}, {"frequency_cm-1": 422, "symmetry": "Bu", "allowed_in": "infrared", "gruneisen_parameter": 1.34, "slope_cm-1_per_GPa": 5.2, "kinetic_energy_and_motion": "O 83%; bends P₂O₇ groups"}, {"frequency_cm-1": 457, "symmetry": "Bu", "allowed_in": "infrared", "gruneisen_parameter": 0.46, "slope_cm-1_per_GPa": 1.9, "kinetic_energy_and_motion": "O 88%; bends P₂O₇ groups"}, {"frequency_cm-1": 459, "symmetry": "Bg", "allowed_in": "Raman", "gruneisen_parameter": 0.61, "slope_cm-1_per_GPa": 2.6, "kinetic_energy_and_motion": "O 84%, P 16%; bends P₂O₇ groups"}, {"frequency_cm-1": 470, "symmetry": "Ag", "allowed_in": "Raman", "gruneisen_parameter": 0.5, "slope_cm-1_per_GPa": 2.2, "kinetic_energy_and_motion": "O 90%; bends P₂O₇ groups"}, {"frequency_cm-1": 472, "symmetry": "Au", "allowed_in": "infrared", "gruneisen_parameter": 0.44, "slope_cm-1_per_GPa": 1.9, "kinetic_energy_and_motion": "O 84%; bends P₂O₇ groups"}, {"frequency_cm-1": 477, "symmetry": "Bg", "allowed_in": "Raman", "gruneisen_parameter": 0.57, "slope_cm-1_per_GPa": 2.5, "kinetic_energy_and_motion": "O 94%; bends P₂O₇ groups"}, {"frequency_cm-1": 483, "symmetry": "Bu", "allowed_in": "infrared", "gruneisen_parameter": 0.59, "slope_cm-1_per_GPa": 2.6, "kinetic_energy_and_motion": "O 90%; bends P₂O₇ groups"}, {"frequency_cm-1": 492, "symmetry": "Ag", "allowed_in": "Raman", "gruneisen_parameter": 0.49, "slope_cm-1_per_GPa": 2.2, "kinetic_energy_and_motion": "O 87%; bends P₂O₇ groups"}, {"frequency_cm-1": 499, "symmetry": "Au", "allowed_in": "infrared", "gruneisen_parameter": 0.43, "slope_cm-1_per_GPa": 2.0, "kinetic_energy_and_motion": "O 81%, P 18%; bends P₂O₇ groups"}, {"frequency_cm-1": 516, "symmetry": "Bg", "allowed_in": "Raman", "gruneisen_parameter": 0.29, "slope_cm-1_per_GPa": 1.4, "kinetic_energy_and_motion": "O 73%, P 25%; bends P₂O₇ groups"}, {"frequency_cm-1": 517, "symmetry": "Ag", "allowed_in": "Raman", "gruneisen_parameter": 0.23, "slope_cm-1_per_GPa": 1.1, "kinetic_energy_and_motion": "O 72%, P 26%; bends P₂O₇ groups"}, {"frequency_cm-1": 521, "symmetry": "Bu", "allowed_in": "infrared", "gruneisen_parameter": 0.43, "slope_cm-1_per_GPa": 2.1, "kinetic_energy_and_motion": "O 78%, P 20%; bends P₂O₇ groups"}, {"frequency_cm-1": 531, "symmetry": "Au", "allowed_in": "infrared", "gruneisen_parameter": 0.49, "slope_cm-1_per_GPa": 2.4, "kinetic_energy_and_motion": "O 77%, P 22%; bends P₂O₇ groups"}, {"frequency_cm-1": 533, "symmetry": "Ag", "allowed_in": "Raman", "gruneisen_parameter": 0.44, "slope_cm-1_per_GPa": 2.1, "kinetic_energy_and_motion": "O 76%, P 24%; bends P₂O₇ groups"}, {"frequency_cm-1": 537, "symmetry": "Au", "allowed_in": "infrared", "gruneisen_parameter": 0.57, "slope_cm-1_per_GPa": 2.8, "kinetic_energy_and_motion": "O 80%, P 16%; bends P₂O₇ groups"}, {"frequency_cm-1": 538, "symmetry": "Bg", "allowed_in": "Raman", "gruneisen_parameter": 0.37, "slope_cm-1_per_GPa": 1.8, "kinetic_energy_and_motion": "O 78%, P 21%; bends P₂O₇ groups"}, {"frequency_cm-1": 538, "symmetry": "Bu", "allowed_in": "infrared", "gruneisen_parameter": 0.35, "slope_cm-1_per_GPa": 1.7, "kinetic_energy_and_motion": "O 73%, P 25%; bends P₂O₇ groups"}, {"frequency_cm-1": 556, "symmetry": "Au", "allowed_in": "infrared", "gruneisen_parameter": 0.29, "slope_cm-1_per_GPa": 1.5, "kinetic_energy_and_motion": "O 68%, P 30%; bends P₂O₇ groups"}, {"frequency_cm-1": 557, "symmetry": "Ag", "allowed_in": "Raman", "gruneisen_parameter": 0.26, "slope_cm-1_per_GPa": 1.3, "kinetic_energy_and_motion": "O 73%, P 27%; bends P₂O₇ groups"}, {"frequency_cm-1": 564, "symmetry": "Bg", "allowed_in": "Raman", "gruneisen_parameter": 0.29, "slope_cm-1_per_GPa": 1.5, "kinetic_energy_and_motion": "O 65%, P 34%; bends P₂O₇ groups"}, {"frequency_cm-1": 564, "symmetry": "Bu", "allowed_in": "infrared", "gruneisen_parameter": 0.26, "slope_cm-1_per_GPa": 1.4, "kinetic_energy_and_motion": "O 72%, P 26%; bends P₂O₇ groups"}, {"frequency_cm-1": 573, "symmetry": "Bu", "allowed_in": "infrared", "gruneisen_parameter": 0.39, "slope_cm-1_per_GPa": 2.0, "kinetic_energy_and_motion": "O 71%, P 27%; bends P₂O₇ groups"}, {"frequency_cm-1": 583, "symmetry": "Au", "allowed_in": "infrared", "gruneisen_parameter": 0.33, "slope_cm-1_per_GPa": 1.8, "kinetic_energy_and_motion": "O 74%, P 23%; bends P₂O₇ groups"}, {"frequency_cm-1": 585, "symmetry": "Ag", "allowed_in": "Raman", "gruneisen_parameter": 0.36, "slope_cm-1_per_GPa": 1.9, "kinetic_energy_and_motion": "O 74%, P 25%; bends P₂O₇ groups"}, {"frequency_cm-1": 587, "symmetry": "Bg", "allowed_in": "Raman", "gruneisen_parameter": 0.31, "slope_cm-1_per_GPa": 1.6, "kinetic_energy_and_motion": "O 79%, P 20%; bends P₂O₇ groups"}, {"frequency_cm-1": 608, "symmetry": "Au", "allowed_in": "infrared", "gruneisen_parameter": 0.37, "slope_cm-1_per_GPa": 2.1, "kinetic_energy_and_motion": "O 81%, P 18%; bends P₂O₇ groups"}, {"frequency_cm-1": 615, "symmetry": "Ag", "allowed_in": "Raman", "gruneisen_parameter": 0.39, "slope_cm-1_per_GPa": 2.2, "kinetic_energy_and_motion": "O 79%, P 20%; bends P₂O₇ groups"}, {"frequency_cm-1": 630, "symmetry": "Bg", "allowed_in": "Raman", "gruneisen_parameter": 0.44, "slope_cm-1_per_GPa": 2.6, "kinetic_energy_and_motion": "O 87%; bends P₂O₇ groups"}, {"frequency_cm-1": 632, "symmetry": "Bu", "allowed_in": "infrared", "gruneisen_parameter": 0.45, "slope_cm-1_per_GPa": 2.6, "kinetic_energy_and_motion": "O 83%; bends P₂O₇ groups"}, {"frequency_cm-1": 740, "symmetry": "Au", "allowed_in": "infrared", "gruneisen_parameter": 0.35, "slope_cm-1_per_GPa": 2.4, "kinetic_energy_and_motion": "P 52%, O 47%; stretches P–O symmetrically"}, {"frequency_cm-1": 740, "symmetry": "Ag", "allowed_in": "Raman", "gruneisen_parameter": 0.39, "slope_cm-1_per_GPa": 2.7, "kinetic_energy_and_motion": "P 52%, O 48%; stretches P–O symmetrically"}, {"frequency_cm-1": 752, "symmetry": "Bg", "allowed_in": "Raman", "gruneisen_parameter": 0.43, "slope_cm-1_per_GPa": 3.0, "kinetic_energy_and_motion": "O 50%, P 50%; stretches P–O symmetrically"}, {"frequency_cm-1": 753, "symmetry": "Bu", "allowed_in": "infrared", "gruneisen_parameter": 0.41, "slope_cm-1_per_GPa": 2.8, "kinetic_energy_and_motion": "O 51%, P 49%; stretches P–O symmetrically"}, {"frequency_cm-1": 932, "symmetry": "Ag", "allowed_in": "Raman", "gruneisen_parameter": 0.61, "slope_cm-1_per_GPa": 5.2, "kinetic_energy_and_motion": "O 82%, P 18%; stretches P–O"}, {"frequency_cm-1": 933, "symmetry": "Bg", "allowed_in": "Raman", "gruneisen_parameter": 0.6, "slope_cm-1_per_GPa": 5.1, "kinetic_energy_and_motion": "O 83%, P 17%; stretches P–O"}, {"frequency_cm-1": 942, "symmetry": "Au", "allowed_in": "infrared", "gruneisen_parameter": 0.58, "slope_cm-1_per_GPa": 5.0, "kinetic_energy_and_motion": "O 84%, P 16%; stretches P–O"}, {"frequency_cm-1": 944, "symmetry": "Bu", "allowed_in": "infrared", "gruneisen_parameter": 0.58, "slope_cm-1_per_GPa": 5.0, "kinetic_energy_and_motion": "O 83%, P 17%; stretches P–O"}, {"frequency_cm-1": 999, "symmetry": "Bu", "allowed_in": "infrared", "gruneisen_parameter": 0.54, "slope_cm-1_per_GPa": 5.0, "kinetic_energy_and_motion": "O 71%, P 29%; stretches P–O"}, {"frequency_cm-1": 1002, "symmetry": "Au", "allowed_in": "infrared", "gruneisen_parameter": 0.54, "slope_cm-1_per_GPa": 5.0, "kinetic_energy_and_motion": "O 72%, P 28%; stretches P–O"}, {"frequency_cm-1": 1029, "symmetry": "Bg", "allowed_in": "Raman", "gruneisen_parameter": 0.42, "slope_cm-1_per_GPa": 4.0, "kinetic_energy_and_motion": "O 78%, P 22%; stretches P–O"}, {"frequency_cm-1": 1042, "symmetry": "Ag", "allowed_in": "Raman", "gruneisen_parameter": 0.39, "slope_cm-1_per_GPa": 3.8, "kinetic_energy_and_motion": "O 79%, P 20%; stretches P–O antisymmetrically"}, {"frequency_cm-1": 1047, "symmetry": "Au", "allowed_in": "infrared", "gruneisen_parameter": 0.36, "slope_cm-1_per_GPa": 3.4, "kinetic_energy_and_motion": "O 94%; stretches P–O"}, {"frequency_cm-1": 1049, "symmetry": "Bg", "allowed_in": "Raman", "gruneisen_parameter": 0.4, "slope_cm-1_per_GPa": 3.8, "kinetic_energy_and_motion": "O 92%; stretches P–O"}, {"frequency_cm-1": 1051, "symmetry": "Ag", "allowed_in": "Raman", "gruneisen_parameter": 0.46, "slope_cm-1_per_GPa": 4.4, "kinetic_energy_and_motion": "O 86%; stretches P–O"}, {"frequency_cm-1": 1052, "symmetry": "Bu", "allowed_in": "infrared", "gruneisen_parameter": 0.35, "slope_cm-1_per_GPa": 3.4, "kinetic_energy_and_motion": "O 92%; stretches P–O antisymmetrically"}, {"frequency_cm-1": 1053, "symmetry": "Ag", "allowed_in": "Raman", "gruneisen_parameter": 0.44, "slope_cm-1_per_GPa": 4.3, "kinetic_energy_and_motion": "O 69%, P 31%; stretches P–O"}, {"frequency_cm-1": 1066, "symmetry": "Bg", "allowed_in": "Raman", "gruneisen_parameter": 0.49, "slope_cm-1_per_GPa": 4.8, "kinetic_energy_and_motion": "O 64%, P 36%; stretches P–O antisymmetrically"}, {"frequency_cm-1": 1067, "symmetry": "Au", "allowed_in": "infrared", "gruneisen_parameter": 0.46, "slope_cm-1_per_GPa": 4.5, "kinetic_energy_and_motion": "O 68%, P 31%; stretches P–O"}, {"frequency_cm-1": 1068, "symmetry": "Bu", "allowed_in": "infrared", "gruneisen_parameter": 0.46, "slope_cm-1_per_GPa": 4.5, "kinetic_energy_and_motion": "O 68%, P 31%; stretches P–O"}, {"frequency_cm-1": 1092, "symmetry": "Au", "allowed_in": "infrared", "gruneisen_parameter": 0.51, "slope_cm-1_per_GPa": 5.1, "kinetic_energy_and_motion": "O 60%, P 40%; stretches P–O antisymmetrically"}, {"frequency_cm-1": 1093, "symmetry": "Bu", "allowed_in": "infrared", "gruneisen_parameter": 0.55, "slope_cm-1_per_GPa": 5.5, "kinetic_energy_and_motion": "O 58%, P 42%; stretches P–O antisymmetrically"}, {"frequency_cm-1": 1101, "symmetry": "Ag", "allowed_in": "Raman", "gruneisen_parameter": 0.55, "slope_cm-1_per_GPa": 5.5, "kinetic_energy_and_motion": "O 59%, P 41%; stretches P–O antisymmetrically"}, {"frequency_cm-1": 1122, "symmetry": "Au", "allowed_in": "infrared", "gruneisen_parameter": 0.52, "slope_cm-1_per_GPa": 5.3, "kinetic_energy_and_motion": "O 57%, P 43%; stretches P–O antisymmetrically"}, {"frequency_cm-1": 1128, "symmetry": "Bu", "allowed_in": "infrared", "gruneisen_parameter": 0.48, "slope_cm-1_per_GPa": 5.0, "kinetic_energy_and_motion": "O 56%, P 44%; stretches P–O antisymmetrically"}, {"frequency_cm-1": 1131, "symmetry": "Ag", "allowed_in": "Raman", "gruneisen_parameter": 0.47, "slope_cm-1_per_GPa": 4.8, "kinetic_energy_and_motion": "O 60%, P 40%; stretches P–O antisymmetrically"}, {"frequency_cm-1": 1141, "symmetry": "Bg", "allowed_in": "Raman", "gruneisen_parameter": 0.43, "slope_cm-1_per_GPa": 4.5, "kinetic_energy_and_motion": "O 57%, P 43%; stretches P–O antisymmetrically"}, {"frequency_cm-1": 1144, "symmetry": "Ag", "allowed_in": "Raman", "gruneisen_parameter": 0.44, "slope_cm-1_per_GPa": 4.6, "kinetic_energy_and_motion": "O 56%, P 44%; stretches P–O antisymmetrically"}, {"frequency_cm-1": 1169, "symmetry": "Au", "allowed_in": "infrared", "gruneisen_parameter": 0.4, "slope_cm-1_per_GPa": 4.3, "kinetic_energy_and_motion": "O 55%, P 44%; stretches P–O antisymmetrically"}, {"frequency_cm-1": 1170, "symmetry": "Bg", "allowed_in": "Raman", "gruneisen_parameter": 0.45, "slope_cm-1_per_GPa": 4.9, "kinetic_energy_and_motion": "O 57%, P 43%; stretches P–O antisymmetrically"}, {"frequency_cm-1": 1178, "symmetry": "Bu", "allowed_in": "infrared", "gruneisen_parameter": 0.4, "slope_cm-1_per_GPa": 4.3, "kinetic_energy_and_motion": "O 55%, P 45%; stretches P–O antisymmetrically"}, {"frequency_cm-1": 1219, "symmetry": "Bg", "allowed_in": "Raman", "gruneisen_parameter": 0.5, "slope_cm-1_per_GPa": 5.6, "kinetic_energy_and_motion": "O 57%, P 43%; stretches P–O antisymmetrically"}], "bulk_modulus_GPa": 109, "percent_change_of_axes_for_1_percent_of_volume": {"a": 0.39, "b": 0.41, "c": 0.23}}, "structure": {"cell": {"a": 7.323, "b": 7.58, "c": 9.396, "beta": 111.93}, "sites": [["Ca", "2a", 0, 0, 0], ["Ni", "2b", 0.5, 0, 0], ["Ni", "4e", 0.3154, 0.1272, 0.4751], ["P", "4e", 0.0968, 0.0663, 0.7029], ["P", "4e", 0.3802, 0.7049, 0.1915], ["O", "4e", 0.1093, 0.5262, 0.8054], ["O", "4e", 0.1212, 0.1934, 0.5873], ["O", "4e", 0.173, 0.623, 0.1749], ["O", "4e", 0.2269, 0.1196, 0.8693], ["O", "4e", 0.3307, 0.6212, 0.6065], ["O", "4e", 0.4713, 0.5765, 0.1125], ["O", "4e", 0.4903, 0.7133, 0.3643]], "relaxed_in": "r²SCAN+U (U = 2.4 eV on Ni)", "starting_structure": "a calculated one from the Materials Project"}, "ground_state": {"method": "r²SCAN+U", "program": "dft", "energy_above_hull_meV_per_atom": 0, "magnetic_order": "antiferromagnetic"}, "notes_on_the_results": {"notes": ["A separate calculation of its harmonic spectrum, by frozen waves, found no imaginary mode at its own wavevectors."]}, "run_times": {"this_property": ["r²SCAN+U relaxation in a fixed cell, 7 runs (44 atoms, 90 k-points, spin-polarised): from 1.7 min (2 steps) to 4.8 min (5 steps) on 16 vCPUs (AMD EPYC), summing to 24 min.", "r²SCAN+U finite-difference Γ-point phonons with their ground state, 3 runs (44 atoms, 24 k-points, spin-polarised): 61 to 69 min each on 16 vCPUs (Intel Xeon), summing to 3.3 h.", "Together these used 59 vCPU-hours."]}}